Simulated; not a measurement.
{"series": "Guests making the same hops into vacancies of amorphous Ti₄₇N₃₃O₂₀, in which only the guest changes", "guest": "Al", "host": "amorphous Ti₄₇N₃₃O₂₀", "what": "One Al atom on a site of Ti, hopping into a vacancy of that site's element beside it. A real glass needn't diffuse by vacancies, which can close up, above all when it's warm.", "method": "Plane-wave PAW DFT in our DFT code, in neutral cells at the host's own lattice, with a Gaussian smearing of 0.1 eV and no vibrational terms. r²SCAN relaxed the atoms to about 0.025 eV/Å, and ran climbing-image elastic bands to 0.06, at the one k-point (¼, ¼, ¼) and without the program's default test that a top has only one unstable direction. Its energies are single points with a search for lower electronic states, on a shifted 2×2×2 mesh, with a smooth cutoff centred on 540 eV, and are extrapolated to no smearing. PBEsol and RPBE have the same structures, scaled to the host's volume in that functional, with no relaxation or search of their own, so a very low barrier can come out negative. They start from r²SCAN's state, or for a foreign guest from V to Ni afresh, with a moment on it.", "search": "The learned potential PET-MAD-S 1.6 tried 24 random vacancies, each with up to three of its nearest like atoms. 20 stayed open at both ends of a hop with a barrier, and each took its easiest such hop. r²SCAN ran 12 of them for the host's own atom, and these are among those that it confirmed. So they aren't a fair sample of all its sites, and probably favour that atom over a guest. A guest starts from that atom's band. The potential also relaxed three bowed paths for it, and r²SCAN ran the lowest that went another way, if that was about as low. Other neighbours' hops, and the vacancy's way back round the guest, weren't tried.", "definitions": "The substitution energy is that of exchanging a host atom for the guest, with both elements as reservoirs. It and the binding count from any lower state to which the host relaxed once its atom was put back (host_settled_by_eV). A vacancy's formation energy is against its own element too. The binding is positive where the guest makes the vacancy cheaper to form. The barrier is the path's top over its start. The activation over the host's own atom is the guest's barrier, less that atom's on the same hop and less the binding. An element's reference is its crystal, relaxed in each functional: face-centred cubic Al; hexagonal close-packed Ti. A rate is (kT/h) exp(−barrier/kT), with that prefactor assumed, for a guest that is already at the start. It ignores the hop back, and so is no rate of diffusion. Neighbours lie within 0.45 Å of the sum of the two covalent radii. Charges and volumes are Bader's, and are null where the program warned of unstable basins at or beside the guest, and for Be, whose charges proved erratic. Moments are Hirshfeld's, and in a host that is otherwise no magnet a small one on the cell alone may be an artefact. atoms_near lists those within 3.6 Å of the guest, by their x, y and z from it in Å. band is at the one k-point, and gives each image's distance of the guest from its start in Å, and its energy in eV. Of the other bands, an unfinished one was usually stopped as too high, so its top is no saddle, and one to no well ends under 0.05 eV below its top. band's_warnings are the program's own codes. estimated_change_at_a_relaxed_volume_eV comes from the pressures and the bulk modulus, and isn't included in any value.", "lab_check": "This sort of host hasn't been checked. In metallic glasses, changes between guests in the main method's mean activation over the host's own atom missed those in measured activation energies of diffusion by 105% of their size.", "known_errors": "Sites differ, and one guest's barriers in one host scatter by a median 60% of their mean. A missed path leaves a barrier too high. Twice as many bowed paths from another seed moved 48 barriers by a mean of 0.000 eV (0.0% of their mean size). Going from the one k-point to the mesh moved 1309 barriers of voids and vacancies by a mean of 0.05 eV (5% of their mean size), and a 3×3×3 mesh then moved 16 voids' barriers by a mean of 0.02 eV (1% of their mean size). VASP's r²SCAN, on the same structures, differed from 23 barriers by a mean of 0.005 eV (0.5% of their mean size). The test of a top's order left 13 voids' barriers unchanged, 12 of them in metallic glasses. Three more, in trial cells of nitrides, gave no comparison, as the repeat found a lower start. No larger cell was tried.", "the_host": {"cells": "3 periodic cells with no surface, chosen from four or five for a low energy and no strong Bragg peak, though so small a cell can be partly ordered or demixed. Learned potentials quenched them from the melt (NEP89, under 1 GPa, at about 400 K/ps; PET-MAD-S 1.6 at about 700 K/ps), with springs to keep hot anions from pairing. The learned PET-MAD-S 1.6 annealed each briefly and kept whichever of 400 or more local disturbances, swaps of unlike atoms among them, lowered it, and r²SCAN relaxed it to about zero stress. Such a glass can still settle further, and a deposited film can be more porous, less pure or crystalline.", "atoms_in_a_cell": {"N": 40, "O": 24, "Ti": 56}, "in_r²SCAN_without_spin": {"density_g_cm3": 4.66, "one_cell's_rough_bulk_modulus_GPa": 180, "states_at_the_Fermi_level_per_eV_and_atom": 0.39, "mean_Bader_charges_e": {"N": -1.72, "O": -1.32, "Ti": 1.79}}}, "over_the_hops": {"on_Ti_sites": {"substitution_energy_eV": {"count": 4, "mean": {"r²SCAN": 1.76, "PBEsol": 1.86, "RPBE": 1.65}, "r²SCAN's_range": [1.29, 2.22], "r²SCAN's_standard_error": 0.23, "methods'_agreement_beyond_0.05_eV": {"on_each_member's_sign": {"agree": 4, "disagree": 0}, "on_each_pair's_order": {"agree": 6, "disagree": 0}}}, "binding_to_the_vacancy_eV": {"count": 3, "mean": {"r²SCAN": 0.31, "PBEsol": 0.27, "RPBE": 0.25}, "r²SCAN's_range": [0.08, 0.51], "r²SCAN's_standard_error": 0.12, "methods'_agreement_beyond_0.05_eV": {"on_each_member's_sign": {"agree": 2, "disagree": 0, "too_close_to_tell": 1}, "on_each_pair's_order": {"agree": 2, "disagree": 0, "too_close_to_tell": 1}}}, "barrier_eV": {"count": 4, "mean": {"r²SCAN": 0.39, "PBEsol": 0.41, "RPBE": 0.42}, "r²SCAN's_range": [0.12, 0.87], "r²SCAN's_standard_error": 0.17, "methods'_agreement_beyond_0.05_eV": {"on_each_member's_sign": {"agree": 4, "disagree": 0}, "on_each_pair's_order": {"agree": 5, "disagree": 0, "too_close_to_tell": 1}}}, "activation_over_the_host's_own_atom_eV": {"count": 3, "mean": {"r²SCAN": -0.92, "PBEsol": -0.92, "RPBE": -0.84}, "r²SCAN's_range": [-1.15, -0.56], "r²SCAN's_standard_error": 0.18, "methods'_agreement_beyond_0.05_eV": {"on_each_member's_sign": {"agree": 3, "disagree": 0}, "on_each_pair's_order": {"agree": 3, "disagree": 0}}}}}, "hops": [{"hop": 1, "cell": 1, "between_sites_of": "Ti", "no_binding": "The guest's places with and without the vacancy are 1.5 Å apart, so the difference between two sites might count as binding.", "doubts": ["At the start, the guest lies over 1 Å from its place in the hop of the host's own atom."], "barrier_eV": {"r²SCAN": 0.87, "PBEsol": 0.76, "RPBE": 0.81}, "end_over_start_eV": {"r²SCAN": 0.44, "PBEsol": 0.49, "RPBE": 0.5}, "substitution_energy_eV": {"r²SCAN": 1.45, "PBEsol": 1.51, "RPBE": 1.39}, "barrier_of_the_host's_own_atom_eV": {"r²SCAN": 1.15, "PBEsol": 1.36, "RPBE": 1.15}, "vacancy's_formation_energy_with_no_guest_eV": {"r²SCAN": 2.46, "PBEsol": 2.42, "RPBE": 1.74}, "log10_of_the_hop's_rate_per_s": {"100 °C": {"r²SCAN": 1.2, "PBEsol": 2.6, "RPBE": 1.9, "spread": 1.4}, "400 °C": {"r²SCAN": 6.7, "PBEsol": 7.5, "RPBE": 7.1, "spread": 0.8}}, "in_r²SCAN": {"with_no_vacancy": {"distance_from_the_site_Å": 0.1, "neighbours": {"N": {"count": 3, "shortest_Å": 1.97, "mean_Å": 2.01}, "O": {"count": 2, "shortest_Å": 1.9, "mean_Å": 1.92}, "Ti": {"count": 6, "shortest_Å": 2.78, "mean_Å": 2.92}}, "charge_e": 2.47, "volume_Å³": 4.0, "moment_μB": 0.0, "cell's_moment_μB": 1.4}, "at_the_start": {"neighbours": {"N": {"count": 1, "shortest_Å": 1.87, "mean_Å": 1.87}, "O": {"count": 3, "shortest_Å": 1.8, "mean_Å": 1.81}, "Ti": {"count": 3, "shortest_Å": 2.84, "mean_Å": 2.94}}, "charge_e": 2.56, "volume_Å³": 4.0, "moment_μB": 0.0, "cell's_moment_μB": 1.2, "atoms_near": "O -1.17 1.35 -0.21; O 1.20 1.09 0.79; O 0.29 -1.53 0.96; N -0.39 -0.80 -1.64; Ti -1.93 0.76 -1.94; Ti 0.17 -2.76 -0.98; O 2.79 -0.19 -1.03; Ti 0.10 2.49 1.74; N -0.27 0.86 2.99; N -1.81 -2.61 -0.22; Ti 1.71 0.54 2.75; O 2.93 -0.72 1.48; Ti 3.25 0.99 0.48; N -3.10 -0.34 1.52; Ti -0.88 -3.04 1.62"}, "at_the_top": {"neighbours": {"N": {"count": 1, "shortest_Å": 1.9, "mean_Å": 1.9}, "O": {"count": 3, "shortest_Å": 1.79, "mean_Å": 1.89}, "Ti": {"count": 3, "shortest_Å": 2.8, "mean_Å": 3.0}}, "charge_e": 2.54, "volume_Å³": 4.1, "moment_μB": 0.0, "cell's_moment_μB": 0.8, "atoms_near": "O 0.67 0.53 1.57; O -1.56 0.91 0.32; N -0.91 -1.42 -0.86; O 1.86 -0.79 -0.24; O 0.54 1.97 -1.37; Ti -2.55 0.06 -1.14; Ti 2.71 0.31 1.36; O -0.24 -2.44 1.85; Ti -0.50 1.78 2.55; Ti -0.72 -1.58 -2.84; Ti -0.42 -3.31 -0.09; N 2.81 1.91 0.20; Ti -0.50 1.74 -2.97; O 2.29 -1.43 2.27; Ti 2.73 -1.29 -1.86"}, "moving_most_across_the_top": "the guest", "at_the_end": {"neighbours": {"N": {"count": 1, "shortest_Å": 1.9, "mean_Å": 1.9}, "O": {"count": 3, "shortest_Å": 1.79, "mean_Å": 1.81}, "Ti": {"count": 3, "shortest_Å": 2.8, "mean_Å": 3.0}}, "charge_e": 2.56, "volume_Å³": 3.6, "moment_μB": 0.0, "cell's_moment_μB": 0.9}, "jump_Å": 1.34, "neighbours_left_behind": 2, "other_atoms_that_moved_over_1_Å": [], "band": [[0.0, 0.0], [0.4, 0.18], [0.7, 0.58], [1.2, 0.82], [1.5, 0.6], [1.4, 0.54], [1.4, 0.49], [1.3, 0.41]], "moved_with_spin": false, "rise_in_the_cell's_pressure_from_start_to_top_GPa": -0.42, "estimated_change_at_a_relaxed_volume_eV": {"barrier": 0.0}}}, {"hop": 2, "cell": 1, "between_sites_of": "Ti", "barrier_eV": {"r²SCAN": 0.17, "PBEsol": 0.25, "RPBE": 0.23}, "end_over_start_eV": {"r²SCAN": -1.86, "PBEsol": -1.81, "RPBE": -1.57}, "substitution_energy_eV": {"r²SCAN": 2.22, "PBEsol": 2.32, "RPBE": 2.08}, "binding_to_the_vacancy_eV": {"r²SCAN": 0.51, "PBEsol": 0.46, "RPBE": 0.43}, "activation_over_the_host's_own_atom_eV": {"r²SCAN": -1.05, "PBEsol": -1.02, "RPBE": -0.94}, "barrier_of_the_host's_own_atom_eV": {"r²SCAN": 0.71, "PBEsol": 0.8, "RPBE": 0.75}, "vacancy's_formation_energy_with_no_guest_eV": {"r²SCAN": 2.74, "PBEsol": 3.13, "RPBE": 2.19}, "log10_of_the_hop's_rate_per_s": {"100 °C": {"r²SCAN": 10.6, "PBEsol": 9.6, "RPBE": 9.8, "spread": 1.0}, "400 °C": {"r²SCAN": 11.9, "PBEsol": 11.3, "RPBE": 11.4, "spread": 0.6}}, "in_r²SCAN": {"with_no_vacancy": {"distance_from_the_site_Å": 0.2, "neighbours": {"N": {"count": 5, "shortest_Å": 1.97, "mean_Å": 2.04}, "Ti": {"count": 9, "shortest_Å": 2.59, "mean_Å": 2.94}}, "charge_e": 2.47, "volume_Å³": 3.8, "moment_μB": 0.0, "cell's_moment_μB": 1.7}, "at_the_start": {"neighbours": {"N": {"count": 5, "shortest_Å": 1.93, "mean_Å": 2.03}, "Ti": {"count": 6, "shortest_Å": 2.66, "mean_Å": 2.89}}, "charge_e": 2.49, "volume_Å³": 3.9, "moment_μB": 0.0, "cell's_moment_μB": 0.9, "atoms_near": "N -1.58 0.20 -1.09; N 0.06 -1.89 -0.48; N 1.79 0.23 -0.73; N -1.14 -0.06 1.74; N -0.01 2.19 0.45; Ti -2.03 -1.63 -0.52; Ti -1.34 2.07 -1.09; Ti 1.59 2.23 -0.93; Ti 2.11 -1.95 -0.67; N 2.07 0.22 2.10; Ti 0.39 -0.04 3.00; Ti -1.37 1.98 2.02; N 0.42 -2.10 2.53; Ti 3.33 0.22 0.48; O -0.05 2.48 -2.37; Ti 0.06 -3.40 0.89; Ti -1.62 -1.84 2.61; O -3.11 1.76 0.46"}, "at_the_top": {"neighbours": {"N": {"count": 4, "shortest_Å": 1.89, "mean_Å": 1.96}, "Ti": {"count": 6, "shortest_Å": 2.68, "mean_Å": 2.95}}, "charge_e": 2.5, "volume_Å³": 4.1, "moment_μB": 0.0, "cell's_moment_μB": 1.1, "atoms_near": "N 1.84 0.04 -0.39; N -1.69 0.16 -0.90; N -0.01 -1.93 -0.23; N -0.11 1.98 0.62; N -1.42 -0.17 2.10; Ti -1.25 2.05 -1.20; Ti -2.11 -1.67 -0.24; O 0.36 1.80 -2.04; Ti 2.04 -2.04 -0.41; Ti 1.60 2.48 -0.54; N 1.99 0.11 2.37; Ti -1.47 1.84 2.16; Ti 0.25 -0.14 3.21; Ti 3.29 0.11 0.76; N 0.31 -2.20 2.76; Ti -0.13 -3.02 -1.92"}, "moving_most_across_the_top": "the guest", "at_the_end": {"neighbours": {"N": {"count": 4, "shortest_Å": 1.9, "mean_Å": 1.96}, "O": {"count": 1, "shortest_Å": 1.93, "mean_Å": 1.93}, "Ti": {"count": 6, "shortest_Å": 2.84, "mean_Å": 2.9}}, "charge_e": 2.53, "volume_Å³": 3.6, "moment_μB": 0.0, "cell's_moment_μB": 0.5}, "jump_Å": 1.85, "neighbours_left_behind": 4, "other_atoms_that_moved_over_1_Å": [], "band": [[0.0, 0.0], [0.0, 0.04], [0.1, 0.0], [0.3, 0.07], [0.7, -0.03], [1.2, -0.58], [1.7, -1.48], [1.8, -1.7], [1.9, -1.91]], "band's_warnings": ["neb_end_point"], "moved_with_spin": false, "rise_in_the_cell's_pressure_from_start_to_top_GPa": -0.25, "estimated_change_at_a_relaxed_volume_eV": {"barrier": 0.0}}}, {"hop": 3, "cell": 2, "between_sites_of": "Ti", "barrier_eV": {"r²SCAN": 0.41, "PBEsol": 0.47, "RPBE": 0.38}, "end_over_start_eV": {"r²SCAN": -0.36, "PBEsol": -0.13, "RPBE": -0.16}, "substitution_energy_eV": {"r²SCAN": 1.29, "PBEsol": 1.45, "RPBE": 1.21}, "binding_to_the_vacancy_eV": {"r²SCAN": 0.08, "PBEsol": 0.16, "RPBE": 0.05}, "activation_over_the_host's_own_atom_eV": {"r²SCAN": -0.56, "PBEsol": -0.61, "RPBE": -0.51}, "barrier_of_the_host's_own_atom_eV": {"r²SCAN": 0.88, "PBEsol": 0.92, "RPBE": 0.84}, "vacancy's_formation_energy_with_no_guest_eV": {"r²SCAN": 2.26, "PBEsol": 2.71, "RPBE": 1.71}, "log10_of_the_hop's_rate_per_s": {"100 °C": {"r²SCAN": 7.3, "PBEsol": 6.6, "RPBE": 7.8, "spread": 1.2}, "400 °C": {"r²SCAN": 10.1, "PBEsol": 9.7, "RPBE": 10.3, "spread": 0.6}}, "in_r²SCAN": {"with_no_vacancy": {"distance_from_the_site_Å": 0.1, "neighbours": {"N": {"count": 4, "shortest_Å": 1.89, "mean_Å": 2.02}, "O": {"count": 1, "shortest_Å": 1.81, "mean_Å": 1.81}, "Ti": {"count": 8, "shortest_Å": 2.68, "mean_Å": 2.95}}, "charge_e": 2.5, "volume_Å³": 3.6, "moment_μB": 0.0}, "at_the_start": {"neighbours": {"N": {"count": 4, "shortest_Å": 1.91, "mean_Å": 1.98}, "O": {"count": 1, "shortest_Å": 1.89, "mean_Å": 1.89}, "Ti": {"count": 5, "shortest_Å": 2.75, "mean_Å": 2.9}}, "charge_e": 2.52, "volume_Å³": 3.7, "moment_μB": 0.0, "cell's_moment_μB": 0.2, "atoms_near": "O -0.78 -1.56 -0.72; N 0.74 1.28 -1.21; N -0.19 -0.57 1.82; N 1.92 -0.64 0.00; N -1.91 0.79 0.24; Ti 1.48 -1.69 1.59; Ti -1.68 0.65 2.12; Ti 1.91 -0.49 -2.08; Ti -2.71 -0.86 -0.65; N -1.85 0.22 -2.44; Ti -0.42 1.49 -2.75; Ti -0.70 -1.42 -2.85; Ti 0.04 3.33 -0.60; Ti -1.15 -2.72 1.70; Ti 0.88 0.38 3.42; Ti -2.78 1.73 -1.39"}, "at_the_top": {"neighbours": {"N": {"count": 3, "shortest_Å": 1.86, "mean_Å": 1.89}, "Ti": {"count": 5, "shortest_Å": 2.7, "mean_Å": 2.92}}, "charge_e": 2.22, "volume_Å³": 6.0, "moment_μB": 0.0, "cell's_moment_μB": 1.2, "atoms_near": "N 0.50 0.90 -1.56; N -0.52 -1.01 1.51; N 1.64 -0.97 -0.21; N -2.39 0.37 -0.06; O -1.15 -2.13 -1.06; Ti -2.01 0.22 1.79; Ti 1.15 -2.13 1.30; Ti 1.58 -0.90 -2.31; Ti -0.25 2.85 -0.81; N 1.37 1.51 2.34; Ti 0.58 -0.08 3.19; Ti -2.89 -1.33 -0.95; Ti -0.72 1.07 -3.06; Ti -0.39 2.64 2.13; Ti 2.27 1.75 -1.96; N -2.14 -0.22 -2.74; O 1.73 3.06 -0.56"}, "moving_most_across_the_top": "the guest", "at_the_end": {"neighbours": {"N": {"count": 4, "shortest_Å": 1.91, "mean_Å": 1.97}, "Ti": {"count": 7, "shortest_Å": 2.75, "mean_Å": 2.89}}, "charge_e": 2.12, "volume_Å³": 6.0, "moment_μB": 0.0}, "jump_Å": 1.51, "neighbours_left_behind": 4, "other_atoms_that_moved_over_1_Å": [], "band": [[0.0, 0.0], [0.2, 0.12], [0.6, 0.42], [1.2, 0.15], [1.5, -0.06], [1.5, -0.27], [1.5, -0.36]], "moved_with_spin": false, "rise_in_the_cell's_pressure_from_start_to_top_GPa": 0.17, "estimated_change_at_a_relaxed_volume_eV": {"barrier": 0.0}}}, {"hop": 4, "cell": 3, "between_sites_of": "Ti", "barrier_eV": {"r²SCAN": 0.12, "PBEsol": 0.15, "RPBE": 0.26}, "end_over_start_eV": {"r²SCAN": -0.96, "PBEsol": -0.78, "RPBE": -0.7}, "substitution_energy_eV": {"r²SCAN": 2.06, "PBEsol": 2.14, "RPBE": 1.93}, "binding_to_the_vacancy_eV": {"r²SCAN": 0.33, "PBEsol": 0.19, "RPBE": 0.27}, "activation_over_the_host's_own_atom_eV": {"r²SCAN": -1.15, "PBEsol": -1.14, "RPBE": -1.06}, "barrier_of_the_host's_own_atom_eV": {"r²SCAN": 0.94, "PBEsol": 1.1, "RPBE": 1.04}, "vacancy's_formation_energy_with_no_guest_eV": {"r²SCAN": 1.98, "PBEsol": 2.32, "RPBE": 1.37}, "log10_of_the_hop's_rate_per_s": {"100 °C": {"r²SCAN": 11.2, "PBEsol": 10.8, "RPBE": 9.4, "spread": 1.8}, "400 °C": {"r²SCAN": 12.2, "PBEsol": 12.0, "RPBE": 11.2, "spread": 1.0}}, "in_r²SCAN": {"with_no_vacancy": {"distance_from_the_site_Å": 0.2, "neighbours": {"N": {"count": 5, "shortest_Å": 1.87, "mean_Å": 2.01}, "Ti": {"count": 9, "shortest_Å": 2.67, "mean_Å": 2.91}}, "charge_e": 2.5, "volume_Å³": 3.5, "moment_μB": 0.0, "cell's_moment_μB": 0.5}, "at_the_start": {"neighbours": {"N": {"count": 4, "shortest_Å": 1.85, "mean_Å": 1.94}, "Ti": {"count": 7, "shortest_Å": 2.73, "mean_Å": 2.87}}, "charge_e": 2.5, "volume_Å³": 3.8, "moment_μB": 0.0, "cell's_moment_μB": 1.7, "atoms_near": "N 1.70 0.12 -0.72; N 0.20 -1.70 0.75; N -1.65 0.06 -0.94; N -0.91 0.64 1.82; N 0.25 2.48 -0.72; Ti 2.18 -1.65 0.06; Ti -2.01 -1.94 -0.54; Ti -0.49 2.52 1.24; N 1.50 1.77 1.67; Ti -1.41 1.87 -1.67; Ti -2.70 0.64 0.89; Ti -1.10 -1.32 2.36; Ti 2.09 2.07 -0.23; O -2.21 2.45 0.22; N -2.71 -1.47 1.30; O -0.91 -2.46 -2.10; Ti 0.66 0.88 3.30; O -0.65 1.17 -3.31"}, "at_the_top": {"neighbours": {"N": {"count": 4, "shortest_Å": 1.84, "mean_Å": 1.96}, "Ti": {"count": 7, "shortest_Å": 2.76, "mean_Å": 2.88}}, "charge_e": 2.5, "volume_Å³": 3.9, "moment_μB": 0.0, "cell's_moment_μB": 1.0, "atoms_near": "N 1.76 0.07 -0.52; N -1.68 0.05 -0.81; N 0.07 -1.78 0.65; N -0.86 0.59 1.97; N 0.29 2.37 -0.52; Ti 2.14 -1.70 0.33; Ti -1.89 -2.00 -0.34; Ti -0.46 2.46 1.42; Ti -1.42 1.99 -1.54; Ti -2.67 0.60 1.04; Ti 2.14 2.01 -0.01; Ti -1.00 -1.36 2.46; N 1.55 1.75 1.88; O -2.20 2.41 0.39; O -0.93 -2.56 -1.98; O -0.61 1.09 -3.13; N -2.65 -1.52 1.48"}, "moving_most_across_the_top": "the guest", "at_the_end": {"neighbours": {"N": {"count": 2, "shortest_Å": 1.87, "mean_Å": 1.97}, "O": {"count": 3, "shortest_Å": 1.83, "mean_Å": 1.9}, "Ti": {"count": 6, "shortest_Å": 2.9, "mean_Å": 3.04}}, "charge_e": 2.55, "volume_Å³": 3.6, "moment_μB": 0.0, "cell's_moment_μB": 1.1}, "jump_Å": 2.18, "neighbours_left_behind": 6, "other_atoms_that_moved_over_1_Å": [], "band": [[0.0, 0.0], [0.2, 0.07], [0.5, 0.04], [1.1, -0.07], [1.5, -0.52], [1.8, -0.55], [2.1, -0.83], [2.2, -0.76], [2.2, -0.94]], "moved_with_spin": false, "rise_in_the_cell's_pressure_from_start_to_top_GPa": -0.55, "estimated_change_at_a_relaxed_volume_eV": {"barrier": 0.01}}}], "run_times": ["r²SCAN relaxations and elastic bands in our DFT code, for a hop into a vacancy, 8 runs (119 atoms): 23 to 58 s each on one H200.", "searches for lower electronic states, and single points in r²SCAN, PBEsol and RPBE, in our DFT code, 15 runs (119 to 120 atoms): 40 to 225 s each on one H200.", "a search for paths on the learned potential PET-MAD-S 1.6, 4 runs (119 atoms): 691 to 897 s each on 4 vCPUs (AMD EPYC).", "r²SCAN relaxations in our DFT code, of a guest on the host's site, 4 runs (120 atoms): 146 to 199 s each on 8 vCPUs (AMD EPYC).", "r²SCAN relaxation of an element's crystal in our DFT code, 2 runs (1 to 2 atoms): 13 to 15 s each on 8 vCPUs (AMD EPYC).", "PBEsol relaxation of an element's crystal in our DFT code, 2 runs (1 to 2 atoms): 9 to 12 s each on 8 vCPUs (AMD EPYC).", "RPBE relaxation of an element's crystal in our DFT code, 2 runs (1 to 2 atoms): 11 to 12 s each on 8 vCPUs (AMD EPYC)."]}